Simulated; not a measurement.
{"formula": "RbC4N5", "space_group": "P2_1/c", "property": "Bader charges", "method": {"name": "r²SCAN, with Bader's analysis of the density", "program": "our DFT code", "known_error": "In our tests on over 100 crystals, our DFT code's and VASP's mean charges of an element differed by 0.01 e in the median, and by about 0.3 e at most, in perchlorates, where our DFT code's match a calculation with all the electrons."}, "notes": ["Sites are numbered by element in the order of the structure's list, and are given only where an element's atoms differ by 0.05 e or more.", "A Bader charge is not an oxidation state: in a salt it's usually smaller, and in an alloy it also counts how the atoms share the space.", "Our own script averages the atoms' charges, and gives any maximum of the density on a bond between two like atoms of a non-metal or metalloid to those atoms.", "The remaining notes are on the crystal's structure and ground state.", "The gap in r²SCAN is typically 20 to 30% too narrow, by our tests."], "values": {"mean_charges_e": {"Rb": 0.91, "C": 0.79, "N": -0.81}, "charges_of_unlike_sites_e": {"C1": 0.96, "C2": 0.62, "C3": 0.61, "C4": 0.96, "N1": -0.67, "N2": -0.16, "N3": -1.28, "N4": -0.66, "N5": -1.29}, "mean_basin_volumes_Å3": {"Rb": 27.8, "C": 9.4, "N": 18.3}}, "structure": {"cell": {"a": 9.424, "b": 10.64, "c": 7.069, "beta": 102.88}, "sites": [["Rb", "4e", 0.1806, 0.1486, 0.4316], ["C", "4e", 0.1922, 0.5445, 0.4852], ["C", "4e", 0.1938, 0.6764, 0.4755], ["C", "4e", 0.3075, 0.7396, 0.0478], ["C", "4e", 0.4516, 0.7367, 0.6467], ["N", "4e", 0.0765, 0.7458, 0.3923], ["N", "4e", 0.1169, 0.6346, 0.9139], ["N", "4e", 0.192, 0.064, 0.9955], ["N", "4e", 0.2548, 0.6224, 0.0066], ["N", "4e", 0.4297, 0.2182, 0.7711]], "relaxed_in": "r²SCAN", "starting_structure": "a measured one from the Crystallography Open Database"}, "ground_state": {"method": "r²SCAN", "program": "our DFT code", "energy_above_hull_meV_per_atom": 294, "magnetic_order": "none"}, "notes_on_the_results": {"notes": ["The basins leave out 9% of the cell, where the density is under 0.001 electrons per bohr³."]}, "run_times": {"this_property": ["Our DFT code, r²SCAN single point with Bader charges (40 atoms, 60 k-points): 24 s on 16 vCPUs (AMD EPYC)."]}}